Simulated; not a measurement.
{"material": "amorphous SiO₂/largely crystalline HfO₂ with an oxide layer of 50% Ge and 50% Rb, at 3.6×10¹⁴ cations/cm²", "family": "thinner and thicker dipole layers between amorphous silica and largely crystalline hafnia", "design": {"dopant": "Rb", "codopant": "Ge", "share": 50, "cations": 4}, "added_cations_1e14_per_cm2": {"Ge": 1.81, "Rb": 1.81}, "method": "Learned potentials made this structure. NEP89 quenched the two films, and PET-MAD relaxed them, and then, with every mass set to 25 u, melted the middle of the stack at 5000 K, held it at 3200 K for 4.5 ps, cooled it to 1400 K in 9 ps and then to 100 K, and relaxed it. r²SCAN at 500 eV (PAW, Γ point, dipole correction) then relaxed it for up to 12 steps, towards 0.12 eV/Å. Atoms tagged 0 stayed where the potentials put them, and those tagged 2 moved as one body. The undoped stacks' and crystalline oxides' values were calculated beforehand in the DFT code, with the same PAW files. A threshold shift is the vacuum step of a blank, which is the same stack with a layer of HfO₂, less this stack's. The blank's layer has as many cations as this one. What HSE06 adds to the blank is taken from a blank with eight. No cell was tested for whether bonds still join the silica to the hafnia.", "check_against_measurements": "At this dose the method failed its check. With La, Al and Y, mean shifts from the blank were 0.165 V off, where predicting no shift gives 0.166, though the three came out in the measured order. From the stack with no layer, which wasn't the check's zero, they were 0.05 V off. The measured values were interpolated or scaled from other doses, and the other elements and quantities are unchecked at this one. No measured shift was compared for Ge. No measured shift was compared for Rb.", "limits": "There is no silicon channel, gate metal or fixed charge, and the layer was put at the interface by hand. The potentials have no explicit long-range electrostatics. PET-MAD's energies favour large dipoles more than r²SCAN's do, so it probably exaggerates differences between layers. The slab's free faces can set its gap. The melt's height is fixed by an assumed volume for each oxide, which the added thickness mostly repeats.", "note": "This is one small glass. Its step scatters from glass to glass by 0.6 to 1.2 V, depending on the layer, so only the mean of many is a prediction. A state's shares are as the DFT code divides it among the atoms, and another division would give other shares.", "zero_of_the_shifts": "The blank only adds HfO₂ to HfO₂, which should shift nothing, yet its vacuum step lies 0.21 ± 0.05 V from that of the stack with no layer, for an unknown cause. So the zero of these shifts is unsure by about that much, and those from the blank were mostly more negative than the measured ones.", "threshold_shift_of_all_cells_V": {"mean": -0.811, "standard_error": 0.086, "cells": 125, "mean_from_the_stack_with_no_layer": -0.596}, "r2SCAN": {"vacuum_step_hafnia_less_silica_eV": -1.806, "slab_gap_eV": 4.228, "highest_filled_state_shares": {"O": 0.95, "Si": 0.01, "Hf": 0.04, "Ge": 0.01, "Rb": 0.0}, "lowest_empty_state_shares": {"O": 0.42, "Si": 0.0, "Hf": 0.57, "Ge": 0.01, "Rb": 0.0}, "threshold_shift_V": 0.435, "largest_force_left_eV_per_angstrom": 0.052, "dopants": {"Ge": {"effective_coordination_number": 3.94, "oxygen_bond_angstrom": 1.746, "share_of_its_oxygens_on_Si": 0.29, "share_of_its_oxygens_on_Hf": 0.57}, "Rb": {"effective_coordination_number": 8.22, "oxygen_bond_angstrom": 3.168, "share_of_its_oxygens_on_Si": 0.75, "share_of_its_oxygens_on_Hf": 0.38}}, "Si_O_Si_bridges": 45, "oxygens_on_one_Si": 7, "O_O_bonds": 0}, "structure_from_the_learned_potentials": {"cell_angstrom": [10.5, 10.5, 28.0], "elements": "O O O O O O O O O Si O O Si Si O Si Si Si O O O O O O O Si O O O O O Si O O O O O O O O O O Si Si Si O Si O O O Si O O O Si Si O O Si Si Si O Si O Si Si O O Si O Si Si O Hf O O O O O O O Hf Hf O O O Hf Hf O Hf O O O Hf Hf O Hf O O O Hf O O O O O O Hf O O O O Hf O O Hf O Hf Hf O O O O Hf O Hf O O O O O Hf O Hf Hf O Hf Hf O Hf O Hf O O O Ge Rb O O Ge O O Rb", "tags": "100100010010101110101101110110001101111000110010000000101110111110110000222121121221112121122211111112121211212221111122122112111222221221222122111111111", "positions_angstrom": [[2.434, 2.05, 10.566], [7.977, 2.748, 6.933], [0.426, 9.484, 7.516], [2.071, 7.901, 14.105], [2.584, 2.646, 5.806], [4.185, 0.449, 6.267], [9.515, 9.741, 5.329], [1.61, 5.795, 9.908], [2.039, 4.202, 7.832], [7.746, 1.691, 8.129], [7.176, 10.499, 16.85], [6.371, 1.012, 7.672], [2.198, 0.753, 9.571], [0.568, 9.525, 5.889], [6.26, 4.322, 12.916], [5.23, 4.835, 9.636], [1.869, 5.697, 11.494], [9.56, 9.828, 8.303], [6.218, 10.446, 10.433], [1.297, 8.131, 5.392], [8.681, 6.092, 10.213], [3.53, 10.366, 9.858], [8.597, 4.931, 5.692], [9.583, 8.172, 11.87], [7.595, 2.059, 9.715], [3.483, 3.04, 11.294], [0.085, 3.268, 6.304], [8.22, 6.132, 12.765], [5.498, 5.829, 10.852], [8.351, 9.051, 7.548], [9.152, 0.88, 8.133], [5.559, 10.349, 6.925], [4.348, 2.504, 12.551], [0.32, 5.874, 12.034], [2.138, 6.81, 7.568], [0.806, 0.117, 10.116], [9.491, 9.094, 9.71], [6.884, 1.832, 12.227], [2.46, 4.214, 11.849], [9.245, 4.48, 8.276], [2.243, 1.184, 7.958], [7.773, 6.522, 7.643], [9.327, 6.59, 11.646], [4.71, 7.01, 11.612], [9.147, 3.828, 6.768], [1.614, 5.299, 5.509], [5.877, 2.752, 13.128], [8.038, 7.598, 5.306], [1.598, 0.23, 5.556], [6.657, 4.666, 8.903], [1.607, 3.85, 6.314], [4.051, 5.562, 8.826], [10.165, 6.702, 6.672], [6.602, 9.758, 5.785], [7.367, 0.991, 10.936], [1.216, 6.734, 6.232], [3.904, 8.453, 16.62], [5.663, 7.035, 12.941], [4.963, 9.629, 9.756], [2.69, 1.112, 6.389], [6.725, 5.81, 13.388], [3.114, 6.699, 11.865], [10.053, 9.699, 11.131], [4.825, 8.318, 10.691], [2.312, 1.233, 15.367], [8.066, 5.465, 8.823], [4.598, 3.451, 10.176], [8.779, 0.302, 11.433], [8.619, 6.443, 6.27], [5.19, 9.317, 8.157], [2.451, 5.576, 8.58], [8.099, 9.102, 5.936], [5.524, 4.035, 20.876], [4.054, 7.536, 22.264], [2.758, 2.289, 22.639], [4.184, 9.327, 18.964], [5.2, 9.285, 22.689], [6.837, 5.773, 18.994], [9.335, 5.77, 18.929], [8.053, 4.037, 20.686], [4.337, 4.154, 16.811], [6.64, 5.785, 21.167], [1.389, 2.288, 21.164], [1.582, 2.211, 18.968], [9.697, 7.431, 17.067], [1.722, 7.281, 16.846], [1.391, 9.287, 21.162], [0.285, 5.729, 17.579], [10.452, 2.285, 22.69], [3.199, 0.7, 18.597], [6.653, 7.561, 17.097], [2.759, 9.29, 22.636], [2.757, 5.792, 22.638], [4.054, 0.535, 22.266], [7.971, 4.127, 18.545], [4.16, 2.464, 18.671], [3.184, 4.241, 18.467], [4.105, 6.167, 15.26], [2.464, 0.088, 14.25], [4.179, 6.091, 18.326], [5.62, 9.325, 17.448], [2.804, 7.537, 20.679], [1.567, 9.252, 18.883], [5.198, 5.785, 22.689], [1.969, 0.546, 16.891], [8.008, 5.788, 22.643], [4.701, 0.587, 17.169], [5.272, 2.429, 16.477], [0.274, 4.038, 20.877], [6.848, 9.264, 19.09], [0.275, 7.538, 20.876], [10.452, 9.287, 22.689], [9.304, 7.537, 22.269], [9.304, 9.194, 18.748], [7.294, 2.236, 18.975], [5.645, 5.738, 16.615], [0.054, 9.47, 15.302], [0.222, 9.31, 17.322], [4.052, 4.035, 22.267], [8.054, 0.537, 20.685], [6.765, 4.001, 16.963], [8.01, 2.289, 22.644], [8.055, 7.536, 20.685], [0.551, 2.423, 17.2], [1.644, 5.916, 19.061], [6.641, 2.287, 21.169], [3.571, 2.165, 15.447], [6.085, 2.328, 14.655], [6.81, 5.9, 14.974], [2.803, 0.538, 20.68], [5.526, 0.537, 20.877], [9.306, 0.536, 22.268], [0.275, 0.537, 20.873], [1.389, 5.789, 21.163], [3.009, 7.693, 18.573], [5.2, 2.286, 22.694], [6.642, 9.287, 21.166], [8.133, 0.404, 18.526], [5.528, 7.536, 20.876], [9.304, 4.036, 22.271], [8.009, 9.29, 22.642], [8.161, 7.459, 18.545], [2.801, 4.037, 20.682], [10.451, 5.787, 22.692], [0.936, 2.11, 15.247], [2.984, 7.409, 15.514], [7.929, 8.998, 14.277], [0.519, 10.029, 12.49], [9.638, 3.856, 17.338], [1.177, 9.425, 13.976], [1.658, 4.216, 17.133], [9.862, 0.798, 17.539], [0.094, 2.471, 12.472]]}, "structure_after_r2SCAN": {"cell_angstrom": [10.5, 10.5, 28.0], "elements": "O O O O O O O O O Si O O Si Si O Si Si Si O O O O O O O Si O O O O O Si O O O O O O O O O O Si Si Si O Si O O O Si O O O Si Si O O Si Si Si O Si O Si Si O O Si O Si Si O Hf O O O O O O O Hf Hf O O O Hf Hf O Hf O O O Hf Hf O Hf O O O Hf O O O O O O Hf O O O O Hf O O Hf O Hf Hf O O O O Hf O Hf O O O O O Hf O Hf Hf O Hf Hf O Hf O Hf O O O Ge Rb O O Ge O O Rb", "tags": "100100010010101110101101110110001101111000110010000000101110111110110000222121121221112121122211111112121211212221111122122112111222221221222122111111111", "positions_angstrom": [[2.426, 1.998, 10.567], [7.977, 2.748, 6.933], [0.426, 9.484, 7.516], [1.953, 8.219, 13.996], [2.584, 2.646, 5.806], [4.185, 0.449, 6.267], [9.515, 9.741, 5.329], [1.603, 5.834, 9.896], [2.039, 4.202, 7.832], [7.746, 1.691, 8.129], [6.895, 10.879, 16.762], [6.371, 1.012, 7.672], [2.14, 0.727, 9.553], [0.568, 9.525, 5.889], [6.275, 4.389, 12.99], [5.218, 4.808, 9.625], [1.856, 5.72, 11.48], [9.56, 9.828, 8.303], [6.049, 10.535, 10.452], [1.297, 8.131, 5.392], [8.671, 6.084, 10.229], [3.411, 10.254, 9.837], [8.597, 4.931, 5.692], [9.579, 8.208, 11.877], [7.553, 2.078, 9.705], [3.45, 3.037, 11.246], [0.085, 3.268, 6.304], [8.229, 6.172, 12.792], [5.435, 5.754, 10.889], [8.351, 9.051, 7.548], [9.152, 0.88, 8.133], [5.559, 10.349, 6.925], [4.319, 2.578, 12.526], [0.311, 5.904, 12.029], [2.138, 6.81, 7.568], [0.702, 0.156, 10.039], [9.451, 9.065, 9.695], [6.838, 1.904, 12.233], [2.428, 4.219, 11.775], [9.245, 4.48, 8.276], [2.243, 1.184, 7.958], [7.773, 6.522, 7.643], [9.321, 6.625, 11.653], [4.695, 6.997, 11.593], [9.147, 3.828, 6.768], [1.614, 5.299, 5.509], [5.824, 2.83, 13.133], [8.038, 7.598, 5.306], [1.598, 0.23, 5.556], [6.657, 4.666, 8.903], [1.607, 3.85, 6.314], [4.051, 5.562, 8.826], [10.165, 6.702, 6.672], [6.602, 9.758, 5.785], [7.249, 1.03, 10.927], [1.216, 6.734, 6.232], [3.607, 8.858, 16.543], [5.678, 7.091, 12.889], [4.888, 9.616, 9.742], [2.69, 1.112, 6.389], [6.724, 5.896, 13.412], [3.098, 6.71, 11.886], [9.952, 9.737, 11.1], [4.834, 8.273, 10.634], [2.075, 1.614, 15.255], [8.066, 5.465, 8.823], [4.566, 3.41, 10.111], [8.626, 0.274, 11.38], [8.619, 6.443, 6.27], [5.19, 9.317, 8.157], [2.451, 5.576, 8.58], [8.099, 9.102, 5.936], [5.234, 4.416, 20.768], [3.764, 7.917, 22.155], [2.469, 2.67, 22.53], [3.916, 9.688, 18.885], [4.911, 9.666, 22.58], [6.561, 6.131, 18.819], [9.059, 6.157, 18.812], [7.764, 4.418, 20.578], [4.109, 4.541, 16.738], [6.351, 6.166, 21.058], [1.1, 2.669, 21.055], [1.292, 2.572, 18.854], [9.457, 7.835, 16.984], [1.508, 7.559, 16.718], [1.101, 9.668, 21.053], [0.022, 6.095, 17.463], [10.162, 2.666, 22.582], [2.916, 1.061, 18.504], [6.407, 7.956, 16.975], [2.47, 9.671, 22.528], [2.468, 6.172, 22.529], [3.764, 0.916, 22.158], [7.724, 4.478, 18.443], [3.877, 2.833, 18.575], [2.92, 4.621, 18.353], [4.029, 6.587, 15.195], [2.273, 0.449, 14.166], [3.918, 6.47, 18.265], [5.347, 9.695, 17.355], [2.514, 7.918, 20.57], [1.3, 9.634, 18.766], [4.909, 6.166, 22.58], [1.706, 0.932, 16.779], [7.718, 6.169, 22.534], [4.41, 0.944, 17.096], [5.011, 2.762, 16.421], [-0.016, 4.419, 20.768], [6.575, 9.647, 18.988], [-0.015, 7.919, 20.767], [10.162, 9.668, 22.58], [9.015, 7.918, 22.16], [9.035, 9.59, 18.66], [7.012, 2.606, 18.896], [5.478, 6.067, 16.584], [-0.116, 9.785, 15.212], [-0.047, 9.736, 17.234], [3.763, 4.416, 22.158], [7.764, 0.918, 20.576], [6.524, 4.274, 16.884], [7.72, 2.67, 22.535], [7.766, 7.917, 20.576], [0.299, 2.795, 17.061], [1.358, 6.287, 18.955], [6.352, 2.668, 21.06], [3.314, 2.574, 15.372], [5.919, 2.418, 14.673], [6.755, 6.108, 14.993], [2.514, 0.918, 20.572], [5.236, 0.918, 20.768], [9.017, 0.917, 22.159], [-0.015, 0.918, 20.764], [1.099, 6.17, 21.054], [2.742, 8.059, 18.467], [4.911, 2.667, 22.585], [6.352, 9.668, 21.058], [7.857, 0.788, 18.415], [5.238, 7.917, 20.767], [9.014, 4.417, 22.162], [7.72, 9.67, 22.533], [7.912, 7.853, 18.429], [2.512, 4.418, 20.574], [10.161, 6.168, 22.583], [0.686, 2.465, 15.109], [2.802, 7.727, 15.44], [7.746, 9.116, 14.22], [0.373, 10.218, 12.419], [9.389, 4.214, 17.263], [1.04, 9.724, 13.918], [1.401, 4.581, 17.018], [9.584, 1.187, 17.422], [-0.138, 2.629, 12.237]]}, "run_times": ["melt and quench of 2 cells with the learned potential PET-MAD, 64 runs (153 atoms): 1,929 to 5,661 s each on 4 vCPUs (AMD EPYC, Intel Xeon).", "r²SCAN relaxation, 128 runs (153 atoms): 96 to 841 s each on 16 vCPUs (AMD EPYC, Intel Xeon).", "HSE06 single point, 4 runs (153 atoms): 446 to 728 s each on 16 vCPUs (AMD EPYC, Intel Xeon)."]}